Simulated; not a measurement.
{"formula": "Nb12Ge3As", "space_group": "Pmmm", "property": "optical response and colour of a metal", "method": {"name": "r²SCAN", "program": "dft", "known_error": "In our tests on 21 metals, its reflectance near 633 nm missed the measured one by 4 percentage points in the median, but by 19 to 28 in copper, TiN and AuAl₂, and in an earlier test by 38 in VN."}, "notes": ["The spectrum is that of independent particles, without local fields or spin–orbit coupling. The free electrons' damping isn't calculated, but taken as 0.1 eV. The transitions between bands are smeared by 0.1 eV, and their lifetimes, which would smooth peaks and dips, are left out.", "A reflectance is a flat surface's at normal incidence, and the colour is that of its mirror reflection in daylight. They and ε are means over polarisations. The film is free-standing and has that mean ε, and the sunlight is AM1.5G. The sphere is far smaller than the wavelength, and a value for a range is a mean over photon energy.", "The lowest plasmon is taken as the first energy at which ε₁ rises through zero with an ε₂ under 2, or under 5 if that zero is sharp. The strongest peak of energy loss can lie far higher. Over 8 eV ε₁ often grazes zero, so the plasmon can be many eV wide, and another zero could have counted. Its energy hasn't been tested against measurement."], "structure": {"cell": {"a": 5.141, "b": 5.146, "c": 10.278}, "sites": [["Nb", "2m", 0, 0.2528, 0], ["Nb", "2n", 0, 0.2502, 0.5], ["Nb", "2s", 0.5, 0, 0.1235], ["Nb", "2s", 0.5, 0, 0.3761], ["Nb", "4x", 0.2503, 0.5, 0.2505], ["Ge", "1f", 0.5, 0.5, 0], ["Ge", "2q", 0, 0, 0.2498], ["As", "1h", 0.5, 0.5, 0.5]], "relaxed_in": "r²SCAN", "starting_structure": "a calculated one, made by putting other elements into a structure from the Materials Project or the Crystallography Open Database and relaxing it with the learned potential PET-OMat"}, "values": {"unscreened_plasma_energy_of_free_electrons_eV": 3.19, "least_unscreened_plasma_energy_over_polarisations_eV": 3.13, "polarisation_of_plasmon_and_onset": "none, as they are those of the mean ε", "lowest_plasmon_eV": 19.94, "interband_onset_eV": null, "reflectance_percent": {"450 nm": 55, "550 nm": 57, "633 nm": 57, "650 nm": 57}, "permittivity_at_633_nm": {"ε1": 2.2, "ε2": 27}, "interband_ε2": {"0.5 eV": 81, "0.75 eV": 54, "1 eV": 42, "1.25 eV": 42, "1.5 eV": 41, "2 eV": 27, "3 eV": 21, "5 eV": 11}, "colour_CIELAB": {"L*": 80, "a*": -1, "b*": 2, "C*": 2}, "sunlight_absorbed_by_an_opaque_piece_percent": 39, "daylight_through_a_10_nm_film_percent": 16, "width_of_hyperbolic_range_eV": 0.0, "absorption_of_a_small_sphere_in_water_um2_per_um3": {"400 to 700 nm": 11, "700 to 1350 nm": 3.7}, "mean_interband_ε2_from_800_to_2500_nm": 48}, "ground_state": {"method": "r²SCAN", "program": "dft", "energy_above_hull_meV_per_atom": 56, "magnetic_order": "none"}, "notes_on_the_results": {"notes": ["The free electrons' plasma energy is 3.19 eV (3.2 along a, 3.1 along b and 3.2 along c). The mean ε₁ first rises through zero at 0.99 eV, but with an ε₂ of 43 that is too damped to count as a plasmon. The lowest zero that is sharp, or has little loss, is the plasmon at 19.94 eV.", "The mean ε₂ of the transitions between bands is already over 1 at 0.3 eV, the lowest energy that is looked at, so no onset is given. A clear window, in which it stays under 1 just above the plasmon, is looked for only where the plasmon lies under 5 eV.", "The absorption of a small sphere of it in water has no strong, clear peak between 0.5 and 5 eV, but rises to 46 μm² per μm³ by 5 eV. The sphere's plasmon needs ε₁ near −3.5 and a small ε₂.", "From 1.42 eV to 1.52 eV, ε₁ is negative for one polarisation and positive for another. But to count as hyperbolic it has to be larger in size than ε₂ in both, and no such range is 0.05 eV wide. Within that stretch it comes nearest at 1.46 eV, where ε is 0.25 + 43i along a, −2.0 + 43i along b and 2.0 + 42i along c."]}, "run_times": {"this_property": ["r²SCAN single point with independent-particle optics (16 atoms, 216 k-points, 249 bands, k·p interpolation between the k-points): 5.7 min on 4 vCPUs (Intel Xeon)."]}}